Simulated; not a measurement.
{"step": "Co(CO)3(NO)* → Co(CO)3* + NO*", "covered_by": "H*, 9 in the cell, or 8.1 a nm²", "face": "CoSi₂(111)", "about": "Part of a network of reactions for the thermal atomic layer deposition of CoSi2 on itself. The slab was cut from the crystal at rev-vdW-DF2's lattice (a = 5.349 Å), and is 10.7 Å thick, with its lowest 50% of atoms held and Si outermost. In rev-vdW-DF2 it had the lowest surface energy of 18 endings of 9 low-index faces that aren't polar, each in its smallest cell, at chemical potentials midway between those of the film's equilibria with its two neighbouring solids. In rev-vdW-DF2's tests of this slab with Cl, CO and an adatom, a finer k-mesh than the energies' moved an energy of adsorption by up to 0.02 eV (1.6%), a wider cell (where the site was the same) by 0.01 eV (1.2%), and more held layers by 0.09 eV (7.5%), where the percentages are of those energies' mean size.", "method": "Plane-wave PAW DFT in our DFT code. rev-vdW-DF2 made the structures and vibrations, from starts that learned potentials proposed, and r²SCAN+rVV10, optB88-vdW and RPBE are single points on those structures. optB88-vdW is close kin to rev-vdW-DF2, so their agreement shows little. RPBE has no dispersion, so it binds large fragments too weakly, to the slab and to each other. A star marks what is adsorbed. Energies are electronic, with no zero-point energy unless they say so. PET-MAD ran with D3 dispersion. The slab is Co36Si72, with its lowest 54 atoms held, in a cell of 1.12 nm² by 30 Å, with a dipole correction. Its k-mesh is 2×2 shifted for structures and 3×3 shifted for energies, which are extrapolated from a Gaussian smearing of 0.2 eV. Each energy had a search for lower electronic states. rev-vdW-DF2's also tested for a magnet, and the other methods have spin only where it found one. In a bond or a structure the slab's atoms are marked (s) and the layer's (l), and z is from the slab's highest atom under the layer alone. Atoms count as bonded within 1.22 times the sum of their covalent radii plus 0.1 Å, and hollows of different stacking aren't told apart. Wavenumbers are with the slab held still, so by the reduced mass the stretch of a bond to one of its atoms is too low, by up to about half where that atom is much the lighter. The layer is held still too, so the stretch of a heavy atom's bond to one of its light atoms can be several times too low. The layer's copies are spectators, and whatever the equation names is added to them. Every structure has that same count, which stay whole on the slab but are arranged anew, and its energy is taken against the layer alone, as its own search arranged it, which needn't be the lowest way. What is added can squeeze the spectators into the rest of a small cell, which can cost more than on a wide face at this coverage. Only a metal atom that is added, bare or in a complex, may bond to spectators, and not if one of its ligands is their like. Any other bond to one counts as another species, and so as another step. Whether such a layer would form, or last at a process's temperature, isn't tested here. Each reactant and product is at its lowest found, in a cell of its own with the whole layer. But Co(CO)3(NO)* was sought by landing the free molecule, so a lower form may lie behind a barrier. A path may pass through such a form, and the values still count from the given one.", "the_layer_alone_in_rev-vdW-DF2": {"copies_by_their_bonds": {"H to 1 Co and 1 Si": 8, "H to 1 Si": 1}}, "search": "The learned potential PET-MAD began 36 scans and 80 guesses with the bonds half made, and refined the lowest. DFT tried 1 of its lowest paths, and a lower one may exist. Moves between sites, of the spectators too, are taken to be faster than the step.", "known_errors": ["Against 15 barriers of small molecules on Ru, Rh, Ir and NiAl, derived from measurements (three are those of functionals that match molecular beams, one of them RPBE), the mean absolute error was 0.41 eV (46% of the mean size) in rev-vdW-DF2, 0.50 (55%) in r²SCAN+rVV10, 0.35 (39%) in optB88-vdW and 0.16 (18%) in RPBE. On average rev-vdW-DF2 put the 7 from the gas 0.56 eV (77%) too low, the 5 splittings on the surface 0.29 eV (31%) too low and the 3 recombinations 0.28 eV (22%) too high. In rev-vdW-DF2, 29 differences between them of over 0.2 eV (0.87 on average) were 58% off, and 86% had the right sign. So rev-vdW-DF2 missed our pass mark (0.2 eV and 25%, with differences under 50% off and 85% right in sign). RPBE met it. Trends between faces are barely tested. No measured case had a halogen, a precursor or a large ligand, or was on Mo or a silicide.", "In all 26 whole reactions that were checked against tabulated enthalpies (of metal halides, carbonyls and RuO₄), all four methods put the way from the gaseous precursor to the film too far uphill, by a mean 1.6 to 1.9 eV a molecule (47% to 57% of the mean size). Their spread doesn't show this error, and how it's shared among the steps is unknown.", "That check is of clean faces. Among spectators only two values were checked, water's binding among O on Ru and CO's barrier to burning among O on Rh (with 0.44 of a layer, against the measured 0.5), and the mean absolute error was 0.18 eV (20% of the mean size) in rev-vdW-DF2, 0.33 (37%) in r²SCAN+rVV10, 0.18 (21%) in optB88-vdW and 0.27 (30%) in RPBE. These are too few for a pass.", "A lower arrangement may exist. A fragment that is no step's reactant has seldom had such a start.", "Of 161 random states and tops on covered faces, a search twice as long from another seed found one lower by over 0.1 eV for 29 (18%), by 1.12 eV at most, and only a higher one for 25. It found one for 1 of the 2 that had none.", "In 14 random cases with no spin in the narrower cells, VASP's r²SCAN+rVV10 gave the saddles' heights over their two ends within 0.008 eV of this program's on average (1.0% of their mean size), and 0.04 eV at worst."], "outcome": "The top is a saddle that was converged on DFT's forces, with a negative curvature along its mode. DFT relaxations from its two sides gave the structures before and after it. Those could stop at 0.05 eV/Å, so either may be a shelf and no true minimum. It's the highest point of a path of several stages, not all of which DFT followed.", "top_above_the_reactants_eV": {"covered": {"rev-vdW-DF2": 0.35, "r²SCAN+rVV10": 0.17, "optB88-vdW": 0.35, "RPBE": 1.23, "range": "1.06 eV, 202% of their mean size (0.18 eV without RPBE)"}}, "top_above_the_free_molecule_eV": {"covered": {"rev-vdW-DF2": -0.07, "r²SCAN+rVV10": -0.31, "optB88-vdW": -0.19, "RPBE": 1.43, "range": "1.74 eV, 348% of their mean size (0.24 eV without RPBE)", "signs": "differ, but only by RPBE's"}}, "rates": {"about": "By transition-state theory, at kT/h over the highest in free energy of the top and the two sides, with no tunnelling, diffusion or count of equivalent paths. Where two fragments meet, a constant is per site, and is to be multiplied by both coverages. The adsorbate's atoms vibrate harmonically on a rigid slab, with imaginary modes and those under 50 cm⁻¹ raised to that, which understates the entropy of what is loosely bound. They leave out the layer's own vibrations and the entropy of its arrangements. The products apart have no energy here, so no rise to them is counted.", "°C": [200, 300, 400], "forward": {"rev-vdW-DF2_zero_point_change_to_the_top_eV": -0.08, "rev-vdW-DF2_prefactor_over_the_top_at_300_°C_per_s": "1.1e+11", "log10_rate_constant_per_s": {"rev-vdW-DF2": [8.2, 8.7, 9.1], "r²SCAN+rVV10": [10.1, 10.3, 10.4], "optB88-vdW": [8.1, 8.6, 9.0], "RPBE": [-1.2, 1.0, 2.5], "range": [11.3, 9.3, 7.9], "range_without_RPBE": [2.0, 1.7, 1.4]}}, "from_the_gas": {"about": "Of an ideal gas that is trapped at every collision, and then either leaves or takes this step, on 15 sites a nm². It assumes a free way to where the path begins, which may be a ready hole in the layer, so the real chance may be orders of magnitude lower.", "collisions_per_site_and_s_at_10_Pa": [6100.0, 5600.0, 5100.0], "log10_chance_per_collision_if_the_way_in_is_free": {"rev-vdW-DF2": [-4.8, -4.9, -4.9], "r²SCAN+rVV10": [-2.2, -2.7, -3.0], "optB88-vdW": [-3.5, -3.8, -3.9], "RPBE": [-20.8, -18.1, -16.1], "range": [18.6, 15.4, 13.1], "range_without_RPBE": [2.6, 2.2, 1.9]}}}, "in_rev-vdW-DF2": {"apart": {"Co(CO)3(NO)*": "it lies clear of the slab"}, "along_the_path": {"before": {"eV_against_the_top_on_the_structures_mesh": -0.36, "parting_Co1–N8_Å": 2.04, "bonded": "Co to 1 Co and 1 Si; N to 1 Si; O to 1 Co and 1 Si"}, "top": {"eV_against_the_top_on_the_structures_mesh": 0.0, "parting_Co1–N8_Å": 2.74, "bonded": "Co to 1 Co and 1 Si; N to 1 Si; O to 1 Co and 1 Si; Co to a spectator's H"}, "after": {"eV_against_the_top_on_the_structures_mesh": -1.12, "parting_Co1–N8_Å": 3.69, "bonded": "Co to 1 Co and 1 Si; N to 1 Co and 1 Si; O to 1 Si; Co to a spectator's H"}}, "at_the_top": {"bonds_to_the_slab_Å": {"Co1–Si(s)": [2.39], "Co1–Co(s)": [2.76], "N8–Si(s)": [1.79], "O9–Si(s)": [1.79], "O9–Co(s)": [2.12]}, "own_bonds_Å": {"Co1–C2": 1.77, "C2–O3": 1.15, "Co1–C4": 1.77, "C4–O5": 1.15, "Co1–C6": 1.8, "C6–O7": 1.15, "N8–O9": 1.43}, "bader_charge_e": -1.65, "bader_charges_e": {"Co1": 0.49, "C2": 0.94, "O3": -1.11, "C4": 0.92, "O5": -1.12, "C6": 0.96, "O7": -1.11, "N8": -0.74, "O9": -0.89}, "work_function_eV": {"the_layer_alone": 4.48, "with_it": 5.01}, "wavenumbers_cm-1": "259i 39 50 58 73 85 95 97 122 165 222 311 338 371 394 398 451 469 476 491 498 520 537 723 1974 1995 2032", "to_the_nearest_spectators_Å": ["Co1–H(l) 1.75", "O9–H(l) 2.46", "C2–H(l) 2.63"], "structure_Å": "Co1 0.00 0.00 1.89; C2 0.47 -1.54 2.64; O3 0.79 -2.48 3.22; C4 1.26 1.11 2.45; O5 2.08 1.75 2.96; C6 -1.39 0.48 2.94; O7 -2.23 0.80 3.65; N8 -2.08 -1.68 1.28; O9 -1.59 -3.02 1.08; Co(s) -0.55 0.58 -0.75; Si(s) 1.33 -0.54 -0.02; Si(s) -2.36 -0.63 -0.14; Co(s) -2.48 -2.82 -0.83; Si(s) -0.49 -3.74 -0.14; H(l) -0.63 1.19 0.77; H(l) -0.50 -5.20 0.76; H(l) 1.00 -3.22 0.69"}}, "notes": ["The clean face's top is no saddle.", "The two faces' tops are bound in unlike ways, so their difference includes a change of path.", "In RPBE the reactant lies above the free molecule at this structure, so barriers and rates from that state mean little there."], "doubts": ["The barrier to getting through the layer from the gas has no estimate here, and may be what limits this step."], "run_times": ["a search for a fragment's layers with the learned potential PET-MAD (134 atoms): 1,707 s on 16 vCPUs (AMD EPYC).", "anneals by molecular dynamics, and relaxations with a learned potential, and not DFT (117 atoms): 96 s on one shared H100.", "relaxations with a learned potential, and not DFT (117 atoms): 1 s on one shared H100.", "rev-vdW-DF2 relaxation of a slab in our DFT code, 5 runs (117 atoms): 57 to 165 s each on 16 vCPUs (AMD EPYC, Intel Xeon).", "rev-vdW-DF2 single point on a slab in our DFT code, with a search for lower electronic states, 4 runs (117 to 126 atoms): 34 to 594 s each on 16 vCPUs (AMD EPYC, Intel Xeon).", "a search for a fragment's poses with the learned potential PET-MAD (117 atoms): 1,436 s on 16 vCPUs (AMD EPYC).", "a search for a step's saddles with the learned potential PET-MAD, 2 runs (117 to 126 atoms): 5,676 to 7,549 s each on 16 vCPUs (AMD EPYC, Intel Xeon).", "a search for a fragment's poses among spectators with the learned potential PET-MAD (126 atoms): 591 s on 16 vCPUs (Intel Xeon).", "rev-vdW-DF2 search for a saddle and its ends in our DFT code, with the learned potential PET-MAD choosing the steps (126 atoms): 1,232 s on 16 vCPUs (AMD EPYC).", "r²SCAN+rVV10 single point on a slab in our DFT code, with a search for lower electronic states, 2 runs (117 to 126 atoms): 267 to 374 s each on 16 vCPUs (AMD EPYC, Intel Xeon).", "optB88-vdW single point on a slab in our DFT code, with a search for lower electronic states, 2 runs (117 to 126 atoms): 78 to 124 s each on 16 vCPUs (Intel Xeon).", "RPBE single point on a slab in our DFT code, with a search for lower electronic states, 2 runs (117 to 126 atoms): 55 to 146 s each on 16 vCPUs (AMD EPYC, Intel Xeon).", "rev-vdW-DF2 force constants of an adsorbate by finite differences in our DFT code, 2 runs (126 atoms): 731 to 1,661 s each on 16 vCPUs (AMD EPYC, Intel Xeon)."]}